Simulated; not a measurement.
{"formula": "YMg2Au2", "space_group": "P2_1/m", "property": "Mössbauer parameters", "of": {"nucleus": "197Au"}, "method": {"name": "r²SCAN", "program": "dft", "known_error": "Those of linear gold(I) were 11 to 38% too small, and those of square-planar gold(III) up to 1.9 mm/s off, most of all where the measured one is near zero."}, "notes": ["Spin–orbit coupling is left out, which can move the gradients at and beside Au. In our tests it moved some heavy elements' by next to nothing, and Bi's in Bi₂Se₃ by over half.", "The line was fitted to shifts from −1.47 to +2.45 mm/s, so one outside that range may be further off."], "caution": "The crystal's structure or ground state is in some doubt; see the notes after the results.", "structure": {"cell": {"a": 5.138, "b": 4.822, "c": 9.118, "beta": 111.5}, "sites": [["Y", "2e", 0.1218, 0.25, 0.2921], ["Mg", "2e", 0.4097, 0.25, 1.0465], ["Mg", "2e", 0.3633, 0.25, 0.6753], ["Au", "2e", 0.8369, 0.25, 0.9273], ["Au", "2e", 0.7608, 0.25, 0.4853]], "relaxed_in": "r²SCAN", "starting_structure": "a calculated one from the Alexandria database"}, "values": {"sites": {"Au1": {"isomer_shift_mm_per_s": null, "quadrupole_splitting_mm_per_s": 2.12, "Vzz_1e21_V_per_m2": 18.3, "asymmetry": 0.77, "Vzz_axis": "at 70° to its shortest bond (to Mg)"}, "Au2": {"isomer_shift_mm_per_s": null, "quadrupole_splitting_mm_per_s": 0.92, "Vzz_1e21_V_per_m2": 8.1, "asymmetry": 0.66, "Vzz_axis": "towards a neighbouring Y"}}}, "ground_state": {"method": "r²SCAN", "program": "dft", "energy_above_hull_meV_per_atom": 57, "magnetic_order": "none"}, "notes_on_the_results": {"notes": ["The parameters are for atoms at rest. Velocities are for the γ ray of 77.3 keV. The splitting has the sign of eQVzz, for the ground level's tabulated quadrupole moment Q of +547 mb (Stone, IAEA, INDC(NDS)-0833, 2021). A site's number counts its element's sites in the structure's order.", "At Au1 the isomer shift comes out as +4.94 mm/s.", "At Au2 the isomer shift comes out as +5.77 mm/s.", "By Löwdin's projections in the DFT code, Au1's d orbitals hold 9.74 electrons, and dxy + dx²−y² − (dxz + dyz)/2 − dz² is 0.00, with z along the axis of Vzz; Au2's d orbitals hold 9.70 electrons, and dxy + dx²−y² − (dxz + dyz)/2 − dz² is +0.01, with z along the axis of Vzz. These counts move charge from anions to cations, so they compare only between sites with like neighbours, and to about 0.03 electron. A positive imbalance makes Vzz more positive, but uneven p orbitals, which aren't counted, often outweigh it.", "The isomer shift is against a source in Pt, from the density at the nucleus by a straight line that is fitted to the measured shifts of 12 sites. It misses those by nearly a fifth of their range, so the shift isn't given as a value.", "The remaining notes are on the crystal's structure and ground state.", "The crystal's relaxation moved far from the starting structure."]}, "run_times": {"this_property": ["r²SCAN single point with electric field gradients (10 atoms, 1,904 k-points): 81 s on 16 vCPUs (Intel Xeon).", "r²SCAN single point with electric field gradients on a coarser k-mesh as a check (10 atoms, 910 k-points): 51 s on 4 vCPUs (Intel Xeon).", "r²SCAN single point (10 atoms, 440 k-points): 10 s on 16 vCPUs (AMD EPYC).", "Together these used 28 vCPU-minutes."]}}